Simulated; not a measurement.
{"material": "amorphous SiO₂/largely crystalline HfO₂ with an oxide layer of 75% P and 25% Pr", "family": "dipole layers between amorphous silica and largely crystalline hafnia", "design": {"dopant": "P", "codopant": "Pr", "share": 25}, "added_cations_1e14_per_cm2": {"P": 5.44, "Pr": 1.81}, "method": "Learned potentials made this structure. NEP89 quenched the two films, and PET-MAD relaxed them, and then, with every mass set to 25 u, melted the middle of the stack at 5000 K, held it at 3200 K for 4.5 ps, cooled it to 1400 K in 9 ps and then to 100 K, and relaxed it. r²SCAN in our DFT code at 500 eV (PAW, Γ point, dipole correction) then relaxed it for up to 12 steps, towards 0.12 eV/Å. Atoms tagged 0 stayed where the potentials put them, and those tagged 2 moved as one body. The undoped stacks' and crystalline oxides' values were calculated beforehand in our DFT code, with the same PAW files. A threshold shift is the vacuum step of a blank, which is the same stack with a layer of HfO₂, less this stack's. The learned potential is poor for open 4f shells, so it melted La in place of Pr, and only the DFT relaxation tells the two apart. There Pr is trivalent, with its 4f electrons held in the core, so their levels are left out of the gap. In trials with P alone, no chain of bonds joined the silica to the hafnia in 3 of 16 cells. The shift of such a cell is that of two separate faces with the oxide between them, and not of a bonded gate stack.", "check_against_measurements": "This method missed its check: for six elements, differences between mean shifts were 0.32 V off, where 0.25 was allowed and predicting no change gives 0.44. That supports a large change's direction, and not its size. The other quantities are unchecked. No measured shift was compared for P. No measured shift was compared for Pr.", "limits": "There is no silicon channel, gate metal or fixed charge, and the layer was put at the interface by hand. The potentials have no explicit long-range electrostatics. PET-MAD's energies favour large dipoles more than r²SCAN's do, so it probably exaggerates differences between layers. The slab's free faces can set its gap. The melt's height is fixed by an assumed volume for each oxide, which the added thickness mostly repeats.", "note": "This is one small glass. Its step scatters from glass to glass by 0.6 to 1.2 V, depending on the layer, so only the mean of many is a prediction. A state's shares are as our DFT code divides it among the atoms, and another division would give other shares.", "caution": "Some of these results are doubtful; see the notes after them.", "zero_of_the_shifts": "The blank only adds HfO₂ to HfO₂, which should shift nothing, yet its vacuum step lies 0.26 ± 0.05 V from that of the stack with no layer, for an unknown cause. So the zero of these shifts is unsure by about that much, and those from the blank were mostly more negative than the measured ones.", "threshold_shift_of_all_cells_V": {"mean": -0.481, "standard_error": 0.098, "cells": 127, "mean_from_the_stack_with_no_layer": -0.208}, "r2SCAN": {"vacuum_step_hafnia_less_silica_eV": -0.949, "slab_gap_eV": 4.247, "highest_filled_state_shares": {"O": 0.95, "Si": 0.0, "Hf": 0.05, "P": 0.0, "Pr": 0.0}, "lowest_empty_state_shares": {"O": 0.39, "Si": 0.0, "Hf": 0.6, "P": 0.0, "Pr": 0.0}, "threshold_shift_V": -1.437, "largest_force_left_eV_per_angstrom": 0.249, "dopants": {"P": {"effective_coordination_number": 3.93, "oxygen_bond_angstrom": 1.534, "share_of_its_oxygens_on_Si": 0.26, "share_of_its_oxygens_on_Hf": 0.57}, "Pr": {"effective_coordination_number": 5.73, "oxygen_bond_angstrom": 2.42, "share_of_its_oxygens_on_Si": 0.4, "share_of_its_oxygens_on_Hf": 0.3}}, "Si_O_Si_bridges": 44, "oxygens_on_one_Si": 9, "O_O_bonds": 0}, "structure_from_the_learned_potentials": {"cell_angstrom": [10.5, 10.5, 30.0], "elements": "O Si Si Si O O O Si O O O Si Si O Si O Si Si Si O Si O O Si O O O Si Si O O O O O Si O O Si O O Si O O O O Si O O Si O O O O Si O Si O O O Si Si O O Si O O O O O O O O Hf O O Hf O O O O Hf O O Hf Hf O Hf O O O Hf O Hf O O O O O Hf O Hf O O O Hf O O Hf O O Hf Hf O O Hf O O O O Hf Hf O O O O Hf O Hf O O Hf O O O Hf O O O Hf O Hf O O Hf O O O O O O P P O Pr O P O O O O P O P O O Pr P O O O", "tags": "11100011111001000110111001011001110001011000001100101011000001110010000121212211121221122211111221212111221211112122221122111122221211222222112111111111111111111111111111", "positions_angstrom": [[3.673, 2.871, 12.415], [3.928, 4.112, 11.465], [6.322, 7.484, 9.161], [1.159, 3.825, 5.992], [6.919, 7.622, 6.008], [6.469, 1.469, 6.229], [9.99, 4.256, 9.978], [8.861, 3.711, 11.03], [6.732, 8.344, 16.828], [7.778, 0.199, 11.218], [4.117, 10.26, 11.419], [8.874, 3.632, 6.318], [10.361, 4.846, 8.493], [7.259, 1.02, 17.53], [3.841, 4.795, 5.796], [1.033, 4.197, 7.579], [7.846, 0.888, 6.907], [7.308, 1.13, 9.978], [4.72, 10.073, 9.914], [4.77, 3.497, 5.397], [6.636, 5.727, 11.674], [10.028, 0.513, 10.479], [2.263, 9.387, 13.004], [8.081, 8.376, 6.892], [1.217, 0.791, 8.229], [8.003, 4.872, 11.797], [1.856, 8.238, 7.41], [3.738, 10.08, 12.974], [0.588, 10.41, 9.44], [8.982, 2.022, 6.611], [10.392, 9.069, 8.861], [5.338, 4.79, 11.804], [5.469, 8.624, 9.927], [6.335, 6.897, 12.773], [2.26, 1.358, 7.126], [3.602, 4.779, 7.395], [3.718, 9.927, 8.619], [9.267, 10.204, 11.87], [2.317, 4.683, 5.204], [7.828, 2.656, 10.344], [4.392, 2.351, 13.812], [7.567, 8.204, 8.451], [1.594, 2.268, 5.977], [10.159, 4.002, 5.366], [4.715, 6.122, 5.474], [6.066, 3.047, 6.28], [4.158, 3.37, 15.037], [5.688, 0.884, 9.828], [0.318, 7.854, 7.885], [0.245, 6.421, 8.659], [1.806, 9.852, 10.382], [8.157, 9.908, 6.35], [5.904, 1.971, 13.523], [4.162, 3.597, 8.337], [10.1, 0.779, 12.955], [5.108, 7.428, 13.673], [7.372, 3.883, 5.756], [3.384, 2.216, 7.938], [7.768, 0.681, 8.492], [3.17, 9.232, 7.243], [5.41, 7.195, 6.484], [3.91, 3.856, 9.888], [6.79, 6.41, 10.24], [1.481, 8.935, 11.647], [5.585, 6.609, 7.999], [2.811, 0.039, 6.35], [3.683, 6.773, 13.231], [9.612, 7.793, 6.764], [8.996, 4.578, 7.64], [4.389, 8.449, 6.552], [5.712, 3.369, 7.852], [4.913, 9.056, 13.586], [4.36, 10.478, 24.368], [7.302, 1.634, 20.956], [5.833, 10.479, 22.983], [6.184, 2.013, 19.025], [3.068, 8.736, 24.74], [8.353, 6.978, 22.788], [6.78, 9.826, 19.275], [3.666, 0.842, 13.962], [3.449, 3.296, 20.541], [8.356, 3.478, 22.79], [1.799, 0.012, 19.086], [4.36, 3.479, 24.37], [6.945, 5.232, 23.274], [9.997, 4.209, 16.306], [0.786, 1.934, 19.037], [5.828, 6.98, 22.98], [0.261, 1.728, 24.791], [0.261, 8.73, 24.793], [8.603, 10.44, 20.676], [10.278, 3.668, 19.13], [8.836, 3.465, 20.616], [9.837, 1.544, 20.515], [4.084, 5.491, 18.14], [3.107, 10.48, 22.782], [5.508, 8.728, 24.796], [9.719, 8.715, 20.978], [9.612, 3.478, 24.371], [9.774, 3.121, 12.284], [1.694, 5.233, 23.269], [2.006, 1.796, 21.077], [8.379, 2.159, 14.192], [5.032, 2.624, 17.546], [1.698, 1.731, 23.267], [0.576, 6.982, 22.978], [7.115, 8.62, 21.2], [6.948, 1.729, 23.276], [8.373, 6.096, 18.926], [8.861, 9.835, 15.688], [3.6, 3.747, 16.968], [0.779, 8.691, 19.565], [5.832, 3.48, 22.984], [0.162, 6.809, 19.511], [1.697, 8.731, 23.266], [0.582, 10.48, 22.977], [0.259, 5.23, 24.793], [5.506, 5.23, 24.796], [7.53, 3.547, 19.017], [3.114, 0.027, 20.662], [9.61, 6.98, 24.37], [8.358, 10.473, 22.79], [1.873, 8.941, 21.168], [5.896, 7.365, 19.425], [5.232, 3.884, 19.974], [8.116, 9.794, 17.458], [3.105, 3.481, 22.786], [9.615, 10.477, 24.37], [8.319, 5.232, 24.744], [8.321, 1.731, 24.745], [6.42, 5.347, 19.151], [3.065, 5.235, 24.74], [9.886, 5.032, 21.337], [7.274, 5.324, 21.074], [6.946, 8.729, 23.274], [3.101, 6.989, 22.784], [0.58, 3.482, 22.978], [3.069, 1.732, 24.739], [4.357, 6.981, 24.369], [5.509, 1.729, 24.796], [9.027, 6.666, 20.82], [1.847, 3.325, 16.1], [8.319, 8.729, 24.746], [10.119, 5.694, 17.861], [6.482, 5.809, 17.061], [4.489, 1.46, 20.173], [10.396, 8.888, 11.914], [8.407, 9.421, 13.103], [1.718, 5.41, 17.848], [2.712, 5.254, 20.224], [9.682, 2.149, 13.495], [6.663, 6.974, 16.116], [7.798, 6.814, 15.131], [7.017, 0.242, 14.362], [10.112, 7.268, 16.736], [6.029, 8.709, 20.085], [2.103, 7.428, 11.36], [0.293, 2.556, 14.516], [2.635, 5.105, 11.775], [2.614, 7.507, 18.943], [2.332, 6.412, 12.533], [1.193, 6.416, 13.479], [0.381, 3.003, 16.07], [9.586, 9.928, 18.821], [0.128, 1.833, 17.029], [9.752, 7.957, 14.569], [2.747, 6.002, 18.846], [4.695, 9.214, 20.551], [5.325, 7.039, 15.231], [2.561, 2.924, 18.722]]}, "structure_after_r2SCAN": {"cell_angstrom": [10.5, 10.5, 30.0], "elements": "O Si Si Si O O O Si O O O Si Si O Si O Si Si Si O Si O O Si O O O Si Si O O O O O Si O O Si O O Si O O O O Si O O Si O O O O Si O Si O O O Si Si O O Si O O O O O O O O Hf O O Hf O O O O Hf O O Hf Hf O Hf O O O Hf O Hf O O O O O Hf O Hf O O O Hf O O Hf O O Hf Hf O O Hf O O O O Hf Hf O O O O Hf O Hf O O Hf O O O Hf O O O Hf O Hf O O Hf O O O O O O P P O Pr O P O O O O P O P O O Pr P O O O", "tags": "11100011111001000110111001011001110001011000001100101011000001110010000121212211121221122211111221212111221211112122221122111122221211222222112111111111111111111111111111", "positions_angstrom": [[3.92, 2.711, 12.263], [4.051, 4.055, 11.443], [6.349, 7.446, 9.154], [1.159, 3.825, 5.992], [6.919, 7.622, 6.008], [6.469, 1.469, 6.229], [10.022, 4.189, 9.945], [8.91, 3.635, 11.003], [7.586, 7.806, 16.326], [7.809, -0.1, 11.017], [4.192, 10.128, 11.442], [8.874, 3.632, 6.318], [10.361, 4.846, 8.493], [7.748, 0.372, 16.973], [3.841, 4.795, 5.796], [1.033, 4.197, 7.579], [7.846, 0.888, 6.907], [7.308, 1.028, 9.99], [4.738, 10.01, 9.915], [4.77, 3.497, 5.397], [6.735, 5.688, 11.597], [10.123, 0.456, 10.571], [2.386, 9.396, 13.046], [8.081, 8.376, 6.892], [1.217, 0.791, 8.229], [8.096, 4.829, 11.748], [1.856, 8.238, 7.41], [3.912, 9.999, 13.022], [0.629, 10.385, 9.461], [8.982, 2.022, 6.611], [10.392, 9.069, 8.861], [5.46, 4.732, 11.758], [5.459, 8.548, 9.909], [6.391, 6.925, 12.586], [2.26, 1.358, 7.126], [3.602, 4.779, 7.395], [3.718, 9.927, 8.619], [9.225, 10.031, 11.826], [2.317, 4.683, 5.204], [7.879, 2.523, 10.424], [4.795, 2.176, 13.56], [7.567, 8.204, 8.451], [1.594, 2.268, 5.977], [10.159, 4.002, 5.366], [4.715, 6.122, 5.474], [6.066, 3.047, 6.28], [4.792, 3.292, 14.724], [5.685, 0.835, 9.833], [0.318, 7.854, 7.885], [0.245, 6.421, 8.659], [1.867, 9.784, 10.362], [8.157, 9.908, 6.35], [6.222, 1.609, 13.156], [4.162, 3.597, 8.337], [9.573, 0.748, 12.986], [5.277, 7.347, 13.656], [7.372, 3.883, 5.756], [3.384, 2.216, 7.938], [7.768, 0.681, 8.492], [3.17, 9.232, 7.243], [5.41, 7.195, 6.484], [3.913, 3.908, 9.866], [6.891, 6.323, 10.143], [1.628, 8.925, 11.685], [5.585, 6.609, 7.999], [2.811, 0.039, 6.35], [3.808, 6.689, 13.337], [9.612, 7.793, 6.764], [8.996, 4.578, 7.64], [4.389, 8.449, 6.552], [5.712, 3.369, 7.852], [5.018, 8.95, 13.681], [4.989, 9.956, 23.937], [7.897, 1.111, 20.49], [6.461, 9.957, 22.552], [6.758, 1.492, 18.532], [3.696, 8.214, 24.309], [8.981, 6.455, 22.357], [7.539, 9.286, 18.841], [3.926, 0.803, 13.949], [4.03, 2.783, 20.108], [8.985, 2.956, 22.358], [2.497, -0.51, 18.649], [4.989, 2.957, 23.939], [7.573, 4.709, 22.843], [10.67, 3.862, 15.996], [1.344, 1.377, 18.67], [6.456, 6.458, 22.549], [0.89, 1.206, 24.36], [0.89, 8.208, 24.362], [9.234, 9.988, 20.278], [10.881, 3.124, 18.753], [9.439, 2.982, 20.184], [10.464, 1.089, 20.236], [4.692, 5.04, 17.785], [3.736, 9.958, 22.351], [6.137, 8.205, 24.365], [10.312, 8.223, 20.475], [10.241, 2.956, 23.94], [9.886, 3.088, 12.229], [2.323, 4.711, 22.838], [2.634, 1.258, 20.649], [8.629, 2.488, 14.422], [5.581, 2.148, 17.101], [2.326, 1.209, 22.836], [1.205, 6.46, 22.547], [7.73, 8.077, 20.784], [7.576, 1.207, 22.845], [9.004, 5.529, 18.529], [9.587, 9.632, 15.341], [4.128, 3.349, 16.624], [1.412, 8.232, 19.132], [6.461, 2.958, 22.552], [0.808, 6.32, 19.111], [2.325, 8.209, 22.835], [1.21, 9.958, 22.546], [0.888, 4.708, 24.362], [6.134, 4.708, 24.365], [8.105, 3.001, 18.552], [3.771, -0.496, 20.227], [10.239, 6.457, 23.939], [8.987, 9.951, 22.359], [2.49, 8.441, 20.736], [6.583, 6.866, 18.945], [5.813, 3.378, 19.548], [8.911, 9.229, 17.058], [3.734, 2.959, 22.355], [10.244, 9.955, 23.938], [8.947, 4.709, 24.313], [8.95, 1.209, 24.314], [7.02, 4.808, 18.735], [3.694, 4.713, 24.308], [10.503, 4.535, 20.925], [7.895, 4.796, 20.64], [7.574, 8.207, 22.842], [3.729, 6.466, 22.353], [1.208, 2.959, 22.547], [3.697, 1.21, 24.308], [4.986, 6.459, 23.938], [6.138, 1.207, 24.365], [9.654, 6.16, 20.407], [2.45, 2.842, 15.595], [8.947, 8.206, 24.315], [10.702, 5.37, 17.436], [7.032, 5.318, 16.669], [5.094, 0.967, 19.701], [10.539, 8.849, 11.979], [8.389, 9.128, 12.986], [2.345, 4.962, 17.404], [3.281, 4.763, 19.814], [9.731, 2.191, 13.475], [7.18, 6.456, 15.694], [8.12, 6.132, 14.558], [7.528, 0.322, 14.494], [10.412, 7.087, 16.528], [6.718, 8.198, 19.62], [2.28, 7.406, 11.431], [0.626, 2.214, 14.18], [2.774, 5.029, 11.856], [3.223, 7.042, 18.534], [2.495, 6.358, 12.577], [1.322, 6.335, 13.482], [0.972, 2.607, 15.709], [10.329, 9.698, 18.428], [0.721, 1.432, 16.645], [9.86, 7.654, 14.192], [3.344, 5.537, 18.46], [5.377, 8.743, 20.025], [5.721, 6.777, 15.106], [3.105, 2.425, 18.311]]}, "notes_on_the_results": {"known_limit": "Where our DFT code holds a lanthanide's 4f shell in the core, it uses pslibrary's PAW files with an added f projector. That projector was set by agreement with VASP, so a repeat in VASP isn't wholly independent. "}, "run_times": ["melt and quench of 2 cells with the learned potential PET-MAD, 64 runs (170 atoms): 2,153 to 7,219 s each on 4 vCPUs (AMD EPYC, Intel Xeon).", "r²SCAN relaxation in our DFT code, 128 runs (170 atoms): 154 to 1,458 s each on 16 vCPUs (AMD EPYC, Intel Xeon).", "HSE06 single point in our DFT code, 4 runs (170 atoms): 589 to 889 s each on 16 vCPUs (AMD EPYC, Intel Xeon)."]}